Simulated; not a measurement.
{"material": "amorphous Sb₅₅Te₃₅Se₁₀", "nominal_atomic_percent": {"Sb": 55.0, "Se": 10.0, "Te": 35.0}, "how_its_cells_were_made": "A learned potential (a NEP) cooled 6 melts of about 100 atoms (starting temperature 1200 K) at 0.7 to 6.3 K/ps, under 0.3 GPa, and another, PET-MAD, annealed them. VASP, in r²SCAN+rVV10 without spin, then relaxed each glass's atoms and volume at 0 K. The melts were cooled under a load, which was chosen to bring six trial glasses near their measured densities. So fast a quench leaves more disorder than a real glass has, and the composition may really crystallise or unmix.", "remarks": ["Some of these results are doubtful; see the notes after them."], "cell": "Number 3 of 5. One cell's values scatter about the glass's.", "atoms_in_the_cell": {"Sb": 56, "Se": 10, "Te": 36}, "structure": {"method": "A learned potential's quench, last relaxed in r²SCAN+rVV10 by our DFT code.", "cubic_cell_side_angstrom": 15.085, "positions_angstrom": {"Sb": [[13.25, 0.62, 1.08], [2.0, 3.83, 13.61], [3.68, 11.2, 12.48], [6.08, 9.49, 3.21], [7.26, 1.09, 1.76], [11.33, 11.48, 8.61], [3.47, 2.27, 11.73], [4.13, 11.15, 4.59], [4.04, 0.48, 13.95], [15.02, 11.98, 2.39], [14.34, 0.67, 6.73], [3.57, 6.19, 2.75], [5.33, 2.0, 6.42], [8.85, 8.54, 9.2], [1.37, 14.25, 14.03], [12.57, 11.62, 0.83], [11.23, 8.08, 5.86], [1.27, 4.45, 2.37], [1.87, 8.09, 14.57], [11.37, 9.9, 11.06], [6.71, 12.44, 0.53], [9.56, 13.83, 10.8], [11.71, 14.04, 2.9], [1.63, 9.68, 4.82], [10.02, 0.71, 4.51], [11.21, 5.98, 1.12], [10.01, 11.78, 12.77], [11.01, 7.33, 13.55], [1.85, 1.64, 7.64], [12.99, 3.74, 14.23], [9.19, 7.58, 2.5], [5.41, 4.38, 11.77], [5.24, 9.47, 6.77], [7.22, 5.24, 8.1], [8.02, 4.31, 4.14], [10.06, 4.07, 11.0], [4.1, 13.11, 7.51], [13.44, 3.21, 7.81], [13.26, 7.77, 2.12], [8.76, 4.16, 0.0], [8.07, 11.66, 3.02], [1.74, 10.41, 9.03], [1.27, 5.12, 10.52], [12.9, 3.51, 3.34], [8.08, 0.45, 12.71], [6.96, 8.16, 14.06], [0.8, 14.71, 1.76], [2.78, 7.96, 6.95], [4.81, 10.8, 9.27], [7.35, 10.8, 12.36], [1.44, 12.44, 11.08], [14.63, 8.8, 10.1], [3.8, 5.56, 5.62], [8.22, 13.13, 6.95], [12.06, 0.15, 11.13], [0.19, 2.02, 4.3]], "Se": [[1.83, 8.07, 2.61], [10.54, 14.2, 6.54], [6.6, 2.57, 14.76], [8.84, 6.07, 12.7], [0.1, 2.8, 9.77], [13.59, 11.16, 12.0], [9.53, 2.71, 2.16], [11.39, 2.88, 5.35], [7.54, 11.0, 9.75], [6.54, 7.44, 9.48]], "Te": [[11.1, 1.92, 9.08], [13.77, 9.59, 14.19], [7.46, 2.79, 10.44], [7.02, 6.01, 1.38], [5.55, 2.98, 3.59], [10.0, 5.85, 8.25], [15.02, 6.51, 8.46], [3.96, 5.25, 9.42], [12.83, 5.56, 12.06], [1.91, 8.15, 11.65], [13.73, 6.05, 4.38], [13.65, 13.0, 4.64], [13.44, 13.19, 9.51], [6.82, 13.71, 4.56], [9.1, 9.47, 0.32], [13.01, 13.77, 14.08], [8.98, 14.22, 0.16], [14.78, 1.92, 13.18], [6.6, 6.55, 5.55], [5.48, 13.54, 12.57], [2.86, 14.46, 9.7], [1.27, 12.08, 6.81], [11.45, 9.65, 3.46], [10.47, 2.1, 13.25], [3.16, 0.31, 5.36], [2.38, 11.79, 14.92], [2.78, 2.52, 0.98], [8.19, 2.6, 6.48], [15.05, 5.85, 0.21], [4.9, 14.21, 1.79], [13.13, 9.67, 7.27], [8.9, 9.56, 6.5], [1.04, 4.07, 6.11], [6.45, 14.94, 8.28], [4.95, 9.52, 0.62], [3.9, 6.17, 14.13]]}}, "density": {"method": "The volume that VASP's r²SCAN+rVV10 gave after the learned potential's quench.", "known_error": "It was about 4% under the measured density in 32 chalcogenide glasses and films.", "g_per_cm3": 5.9}, "thermal_conductivity": {"method": "Calculated by the harmonic theory of Allen and Feldman, in r²SCAN+rVV10 without spin, by our plane-wave PAW DFT code. That relaxed the cell's atoms again at its volume, to 0.003 eV/Å, and found its force constants by perturbation theory, at 300 eV and Γ. They were interpolated to 4×4×4 wavevectors. The long-ranged forces of the Born charges are left out in this cell, where the filled and empty levels at that k-point, which may be a defect's, lie within 0.5 eV, and the levels there are smeared by 0.05 eV. A mode's diffusivity sums its couplings to the others by the heat flux, and we gave that sum's delta function a Gaussian's standard deviation of 0.27 meV, which is four spacings of the lower half of the modes. The modes have Bose–Einstein statistics, and the structure is frozen at every temperature. Anharmonicity, the long free paths of sound waves, any electrons' heat and a film's interfaces are left out.", "known_error": "It usually reads low, and it failed its check on changes. For about 35 chalcogenide glasses and films at room temperature, it gave a median of about 0.75 of the measured value, and 0.6 to 1.15 for eight in ten. Most bulk selenides read about 0.7, as did Ge₂Sb₂Te₅, the best-measured film, while one laboratory's films and two Te-rich glasses mostly read high. It followed the changes among bulk Ge–Ga–Se glasses, but among like tellurides it did worse than assuming none. Other temperatures are unchecked, and many such glasses soften or crystallise below 600 K.", "at_300_k_w_per_m_k": 0.171, "along_x_y_and_z_at_300_k_w_per_m_k": [0.158, 0.182, 0.172], "by_temperature_w_per_m_k": {"100 K": 0.158, "150 K": 0.166, "200 K": 0.169, "250 K": 0.17, "300 K": 0.171, "400 K": 0.172, "500 K": 0.172, "600 K": 0.172}}, "notes_on_the_results": {"remarks": ["4 of the 6 melts showed Bragg peaks at first, and ended amorphous only when cooled again, faster.", "1 of the 6 melts ended with crystallites or stacked layers, and is left out."]}, "run_times": ["r²SCAN+rVV10 relaxation, perturbation theory and Allen–Feldman sums in our DFT code (102 atoms): 4,293 s on 16 vCPUs (Intel Xeon)."]}